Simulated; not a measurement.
{"formula": "Cs4AsF", "space_group": "C2/c", "property": "spin–orbit splittings at the band edges", "method": {"name": "r²SCAN with spin–orbit coupling", "program": "dft", "known_error": "In our tests on 11 semiconductors with no atom heavier than tellurium, r²SCAN's split-off energies were typically 5% under the measured ones (in Carrier and Wei, arXiv:cond-mat/0403409), while its gaps are usually too narrow, and its spin splittings have had only one test against measurement (Sakano et al., arXiv:1205.3005)."}, "notes": ["The bands, and so the gap, were made self-consistent with spin–orbit coupling, with no atom moved.", "The crystal has an inversion, which with time reversal keeps every level twofold, so no band's spins are split.", "Coordinates of k are in the reciprocal axes of the conventional cell."], "caution": "The crystal's structure or ground state is in some doubt; see the notes after the results.", "structure": {"cell": {"a": 10.111, "b": 17.246, "c": 7.675, "beta": 128}, "sites": [["Cs", "8f", 0.1268, 0.2027, 0.1267], ["Cs", "8f", 0.2524, 0.4744, 0.2745], ["As", "4e", 0, 0.6326, 0.25], ["F", "4e", 0, 0.0706, 0.25]], "relaxed_in": "r²SCAN+rVV10", "starting_structure": "a calculated one from the Alexandria database"}, "values": {"r²SCAN_gap_without_the_coupling_eV": 0.18, "r²SCAN_gap_with_the_coupling_eV": 0.18, "valence_top_at": "near k = (0, 0.5, 0)", "conduction_bottom_at": "Γ", "valence_spin_splitting_meV": 0, "valence_spin_splitting_coefficient_α_eV_Å": 0, "conduction_spin_splitting_meV": 0, "conduction_spin_splitting_coefficient_α_eV_Å": 0}, "ground_state": {"method": "r²SCAN+rVV10", "program": "dft", "energy_above_hull_meV_per_atom": 72, "magnetic_order": "none"}, "notes_on_the_results": {"notes": ["Without the coupling, neither edge is a threefold level that lies clear of the other bands, so no split-off energy is given.", "The remaining notes are on the crystal's structure and ground state.", "In r²SCAN+rVV10, a gap as narrow as this crystal's is often half the real one, or less."]}, "run_times": {"this_property": ["r²SCAN single point, 2 runs (12 atoms): 16 s (3×3×3 k-mesh) and 33 s (75 k-points) on 4 vCPUs (Intel Xeon).", "r²SCAN single point with band energies (12 atoms, 45 k-points, bands at 92 k-points): 9 s on 16 vCPUs (AMD EPYC).", "r²SCAN single point with band energies (12 atoms, 45 k-points, bands at 14 k-points): 27 s on 4 vCPUs (Intel Xeon).", "r²SCAN+SOC single point with band energies (12 atoms, 36 k-points, with a search for the band edges over many further k-points): 20 s on 16 vCPUs (Intel Xeon).", "Together these used 13 vCPU-minutes."]}}